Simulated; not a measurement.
{"formula": "Co3Sb(PO4)4", "space_group": "Pm", "property": "altermagnetism and spin splitting", "method": {"name": "r²SCAN+U (U = 2.3 eV on Co)", "program": "dft", "known_error": "Its classing of a given order agreed with a second analysis for all 137 antiferromagnets in our tests, so it is as sure as the calculated order and structure."}, "notes": ["These values belong to the calculated collinear order, which may well not be the real one, and another order would have others.", "The values leave out spin–orbit coupling.", "The remaining notes are on the crystal's structure and ground state.", "In our tests on oxides, the gap in r²SCAN with a U missed measured ones by 0.5 eV on average, and was about as often too wide as too narrow.", "r²SCAN+U can choose the wrong magnetic order, or give one to a crystal that really has none."], "values": {"is_altermagnet": false, "largest_spin_moment_within_a_sphere_μB": 2.97}, "structure": {"cell": {"a": 4.833, "b": 5.827, "c": 9.785, "beta": 89.81}, "sites": [["Co", "1a", 0, 0, 0], ["Co", "1a", 0.363, 0, 0.4857], ["Co", "1b", 0.5182, 0.5, 0.03], ["Sb", "1b", 0.8784, 0.5, 0.5523], ["P", "1a", 0.5626, 0, 0.171], ["P", "1a", 0.8409, 0, 0.6874], ["P", "1b", 0.0597, 0.5, 0.8595], ["P", "1b", 0.3063, 0.5, 0.3576], ["O", "1a", 0.1424, 0, 0.655], ["O", "1a", 0.2509, 0, 0.1418], ["O", "1a", 0.5991, 0, 0.325], ["O", "1a", 0.7644, 0, 0.835], ["O", "1b", 0.1434, 0.5, 0.699], ["O", "1b", 0.2812, 0.5, 0.2085], ["O", "1b", 0.6141, 0.5, 0.4016], ["O", "1b", 0.7493, 0.5, 0.8599], ["O", "2c", 0.1449, 0.3005, 0.4353], ["O", "2c", 0.1982, 0.2901, 0.9246], ["O", "2c", 0.7111, 0.2053, 0.1008], ["O", "2c", 0.6901, 0.2091, 0.6089]], "relaxed_in": "r²SCAN+U (U = 2.3 eV on Co)", "starting_structure": "a calculated one from the Materials Project"}, "ground_state": {"method": "r²SCAN+U", "program": "dft", "energy_above_hull_meV_per_atom": 78, "magnetic_order": "antiferromagnetic", "kind_of_order_is_decided_in_this_method": false}, "notes_on_the_results": {"notes": ["In the calculated order, spins are opposed in half of the Co1–Co3 pairs at 3.74 Å and in half at 3.85 Å. An element's sites are numbered as they come in the structure. The real crystal's pattern can be another.", "It isn't an altermagnet, since a translation takes one spin's atoms to the other's, which makes the two spins' bands the same at every k-point. None of the orders that were searched is one."]}}